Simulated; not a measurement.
{"formula": "CuMnSbS4", "space_group": "Imma", "property": "Mössbauer parameters", "of": {"nucleus": "121Sb"}, "method": {"name": "r²SCAN", "program": "dft", "known_error": "In our tests its isomer shifts missed 16 measured ones by 0.5 mm/s on average, and its quadrupole couplings missed 83 measured ones of various elements, three of them Sb's, by 10% in the median."}, "notes": ["The parameters are for atoms at rest. Velocities are for the γ ray of 37.13 keV. The coupling is eQVzz, for the ground level's tabulated quadrupole moment Q of −543 mb (Stone, IAEA, INDC(NDS)-0833, 2021).", "The hyperfine field rests on the calculated magnetic order, leaves out its orbital and dipolar parts, and isn't given as a value. At Sb in Pd₂MnSb it was 15% too large (Phys. Rev. C 13, OSTI 7362589).", "The isomer shift is against InSb, from the density at the nucleus by a straight line that is fitted to the measured shifts of 16 sites. In our tests that line put InSb itself at +0.47 mm/s, and not at zero. How well it ranks similar crystals hasn't been tested.", "Spin–orbit coupling is left out, which can move the gradients at and beside Sb. In our tests it moved some heavy elements' by next to nothing, and Bi's in Bi₂Se₃ by over half.", "The gradients are those of the magnetic state, whose order, uneven filling of the orbitals or slight distortion can give a site a gradient or an asymmetry that the structure's symmetry forbids.", "The remaining notes are on the crystal's structure and ground state.", "Without a U, r²SCAN can turn an insulating sulfide or selenide with moments into a metal, as r²SCAN did GaV₄S₈ in our tests, though most such metals had no gap in HSE06 either.", "r²SCAN can give a metal moments that are too large, or that the real one lacks, and can choose the wrong order."], "structure": {"cell": {"a": 7.172, "b": 7.283, "c": 10.529}, "sites": [["Cu", "4e", 0, 0.25, 0.6414], ["Mn", "4c", 0.25, 0.25, 0.25], ["Sb", "4a", 0, 0, 0], ["S", "8h", 0, 0.0168, 0.2458], ["S", "8i", 0.2398, 0.25, 0.4941]], "relaxed_in": "r²SCAN", "starting_structure": "a calculated one from the Alexandria database"}, "values": {"sites": {"Sb": {"isomer_shift_mm_per_s": -2.8, "quadrupole_coupling_mm_per_s": -1.01, "Vzz_1e21_V_per_m2": 2.3, "asymmetry": 0.4, "Vzz_axis": "along a", "contact_hyperfine_field_T": null}}}, "ground_state": {"method": "r²SCAN", "program": "dft", "energy_above_hull_meV_per_atom": 43, "magnetic_order": "ferromagnetic"}, "notes_on_the_results": {"notes": ["At Sb the calculation gives a contact hyperfine field of −117.4 T, counted as positive along the crystal's net spin moment.", "By Löwdin's projections, Sb's valence shell holds 1.66 s and 2.39 p electrons, of which the p orbital along the axis of Vzz holds 0.78 electrons, and the two across it 0.80 each on average. These counts move charge from anions to cations, so they compare only between sites with like neighbours, and to about 0.03 electron. In our tests an imbalance of under 0.2 electron followed the gradient poorly. In a few test crystals an s electron was worth about −19 mm/s of shift, and a p electron +1."]}, "run_times": {"this_property": ["r²SCAN single point with electric field gradients, 2 runs (14 atoms, spin-polarised): 55 s (7×7×7 k-mesh) and 1.7 min (9×9×9 k-mesh) on 16 vCPUs (AMD EPYC).", "r²SCAN single point (14 atoms, 384 k-points, spin-polarised): 72 s on 16 vCPUs (AMD EPYC).", "Together these used 61 vCPU-minutes."]}}